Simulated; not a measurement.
{"formula": "BaCu2O2", "space_group": "I4_1/amd", "property": "point defect", "of": {"defect": "Mg on Cu's site"}, "method": {"name": "HSE06 supercell at one k-point, with the atoms held where r²SCAN left them after a search in PBEsol, and corrected for its size", "program": "VASP 6.6.1, with our DFT code for the band gap and the permittivities, and pydefect 0.10.1 for the correction", "known_error": "Twenty donors' levels were 0.13 eV from measured ones on average, but the eight deeper than 0.1 eV were 0.3 off and the worst 1.2."}, "notes": ["Charges from +1 to −1 were calculated, in a supercell of 50 atoms whose images lie 10.0 Å apart. There, at one mean-value k-point, away from Γ, VASP relaxed seven defect structures with PBEsol, and then, with r²SCAN, the best at each charge that the defect held. A relaxation stops, often at its first step in the second functional, once it is predicted to gain under 4 meV more in the first or 8 meV in the second, and that gain is counted. One that runs out of steps may have up to 50 meV left. The size correction (after Kumagai and Oba) uses a static permittivity of 11.0 to 16.5 by axis.", "Only the nearest neighbours are listed, so longer bonds may be left out.", "The remaining notes are on the crystal's structure and ground state.", "r²SCAN puts Cu's and Ag's filled d levels too high, so such a compound's gap is typically 0.8 to 1.5 eV too narrow, and can close."], "caution": "Some of these results are doubtful; see the notes after them.", "structure": {"origin_choice": 2, "cell": {"a": 5.729, "c": 10.033}, "sites": [["Ba", "4a", 0, 0.75, 0.125], ["Cu", "8d", 0, 0, 0.5], ["O", "8e", 0, 0.25, 0.1372]], "relaxed_in": "r²SCAN", "starting_structure": "a measured one from the Crystallography Open Database"}, "values": {"host_band_gap_eV": 2.58, "stable_charges": [1, 0], "transition_levels": [{"charges": "+1/0", "above_valence_band_eV": 2.5, "below_conduction_band_eV": 0.08}]}, "ground_state": {"method": "r²SCAN", "program": "our DFT code", "energy_above_hull_meV_per_atom": 0, "magnetic_order": "none"}, "notes_on_the_results": {"notes": ["VASP then ran HSE06 on three of the defect's structures and on the perfect cell, with the atoms held. Those are the states that were stable in r²SCAN or might become so, and the hybrid hasn't tested any other charge. The valence-band top is the perfect cell's highest level, moved by r²SCAN's step from its k-point to the true top, and the gap of 2.6 eV is HSE06's by our DFT code.", "As the Fermi level rises through the gap, the defect's charge goes from +1 to 0. (+1/0) lies 2.50 eV above the valence-band top and 0.08 eV below the conduction-band bottom. No negative state was found to be stable in the gap (though the crossing (0/−1) lies only 0.16 eV inside the conduction band).", "Counting from the valence-band top, the study from r²SCAN's energies, in the same gap, has (+1/0) at 2.51 eV.", "At a charge of +1, it has 2 O at 1.86 Å, where Cu had 2 O at 1.83 Å. At a charge of 0, with one unpaired electron and 35% of the atoms' spin on one Cu and one Mg, it has 2 O at 1.91 Å, where Cu had 2 O at 1.83 Å, and lies 0.4 Å off the site.", "Not every starting structure settled in the search for a distortion that traps an electron at a charge of +1, so a lower state at a charge of 0 may have been missed.", "HSE06 often makes so wide a gap too narrow, by a few tenths of an eV or, in the widest, by over 2 eV, so levels may lie further from one edge or both than is given, and one just inside the true gap may be missed."]}, "run_times": {"this_property": ["Our DFT code, r²SCAN single point (10 atoms, 75 k-points): 9 s on 4 vCPUs (Intel Xeon Platinum 8259CL).", "Our DFT code, HSE06 single point (10 atoms, 75 k-points): 19 s on 16 vCPUs (AMD EPYC).", "Our DFT code, r²SCAN single point with band energies (10 atoms, 5×5×5 k-mesh, bands at 4 k-points): 8 s on 4 vCPUs (AMD EPYC).", "Our DFT code, r²SCAN DFPT Γ-point phonons, permittivity and Born charges with their ground state (10 atoms, 5×5×5 k-mesh, 5×5×5 k-mesh for the density and further k-points of its own for the field's response): 31 s on 16 vCPUs (AMD EPYC).", "pydefect, finite-size charge corrections, 12 runs: 2 to 3 s each on 4 vCPUs (AMD EPYC), summing to 28 s.", "Its runs, timed or not, include those on the perfect crystal, and the semilocal search for the defect's structures."]}}